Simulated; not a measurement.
{"formula": "RbMnVI6", "space_group": "C2", "property": "band gap", "method": {"name": "HSE06, without phonons or spin–orbit coupling, but for the values that name the coupling", "program": "dft", "known_error": "In our tests on 44 magnetic insulators of 3d metals, HSE06 missed the measured gap, mostly an edge of absorption, by 0.7 eV on average, and was usually too wide."}, "notes": ["The least direct gap is taken within one spin.", "HSE06 can hold up moments and open a false gap in a compound that is really a metal, as many with one d electron or a mixed valence are.", "That is with the moments along c, and is only an estimate, since a magnet's band edges may be other states in the two methods.", "Coordinates of k are in the reciprocal axes of the conventional cell.", "The remaining notes are on the crystal's structure and ground state.", "r²SCAN+U+rVV10 can choose the wrong magnetic order, or give one to a crystal that really has none.", "With a U, an order of the d orbitals can distort a crystal far more than it really does."], "caution": "The crystal's structure or ground state is in some doubt; see the notes after the results.", "structure": {"cell": {"a": 7.357, "b": 12.707, "c": 7.911, "beta": 90.6}, "sites": [["Rb", "2a", 0, 0, 0], ["Mn", "2b", 0, 0.3317, 0.5], ["V", "2b", 0, 0.6687, 0.5], ["I", "4c", 0.1277, 0.5051, 0.7067], ["I", "4c", 0.1767, 0.8118, 0.7061], ["I", "4c", 0.1929, 0.1807, 0.706]], "relaxed_in": "r²SCAN+U+rVV10 (U = 1.7 eV on Mn and 1 eV on V)", "starting_structure": "a calculated one from the Alexandria database"}, "values": {"band_gap_eV": 1.61, "gap_type": "indirect", "valence_top_at": "zone-boundary point k = (0, 0, 0.5)", "conduction_bottom_at": "zone-boundary point k = (0, 1, 0)", "least_direct_gap_eV": 1.74, "least_direct_gap_at": "zone-boundary point k = (0, 0, 0.5)", "band_gap_with_spin_orbit_eV": 1.45, "sizes_of_the_largest_moments_within_atomic_spheres_μB": {"Mn": 4.61, "V": 1.99}}, "ground_state": {"method": "r²SCAN+U+rVV10", "program": "dft", "energy_above_hull_meV_per_atom": 54, "band_gap_eV": 0.73, "band_gap_with_spin_orbit_eV": 0.57, "magnetic_order": "ferromagnetic", "kind_of_order_is_decided_in_this_method": false}, "notes_on_the_results": {"notes": ["Both edges belong to the majority spin.", "The gap with spin–orbit coupling is HSE06's, less the 0.16 eV that the coupling takes from the gap in r²SCAN+U+rVV10 on this structure.", "The remaining notes are on the crystal's structure and ground state.", "The crystal's relaxation began in space group P312 with 9 atoms in the primitive cell, and didn't keep that symmetry.", "The magnetic order is undecided, since the lowest states are too close to rank with confidence."]}, "run_times": {"this_property": ["HSE06 single point with band energies (9 atoms, 3×3×3 k-mesh, bands at 6 k-points, spin-polarised): 2.9 min on 16 vCPUs (Intel Xeon)."]}}